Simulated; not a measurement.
{"formula": "NbRuAu", "space_group": "Cmcm", "property": "Mössbauer parameters", "of": {"nucleus": "197Au"}, "method": {"name": "r²SCAN", "program": "our DFT code", "known_error": "Those of linear gold(I) were 11 to 38% too small, and those of square-planar gold(III) up to 1.9 mm/s off, most of all where the measured one is near zero."}, "notes": ["Spin–orbit coupling is left out, which can move the gradients at and beside Au. In our tests it moved some heavy elements' by next to nothing, and Bi's in Bi₂Se₃ by over half.", "Where the asymmetry is near 1, the signs and Vzz's axis say little."], "values": {"sites": {"Au": {"isomer_shift_mm_per_s": null, "quadrupole_splitting_mm_per_s": -0.38, "Vzz_1e21_V_per_m2": -3.13, "asymmetry": 0.93, "Vzz_axis": "along a (towards a neighbouring Au)"}}}, "structure": {"cell": {"a": 3.086, "b": 14.44, "c": 4.393}, "sites": [["Nb", "4c", 0, 0.09, 0.25], ["Ru", "4c", 0, 0.4373, 0.25], ["Au", "4c", 0, 0.7725, 0.25]], "relaxed_in": "r²SCAN", "starting_structure": "a calculated one from the Alexandria database"}, "ground_state": {"method": "r²SCAN", "program": "our DFT code", "energy_above_hull_meV_per_atom": 39, "magnetic_order": "none"}, "repeats": [{"of": "a Mössbauer calculation", "report": ["Where the record gives no value, any figure that this repeat has for it isn't a value either.", "Mössbauer parameters of ¹⁹⁷Au, by VASP in r²SCAN, for the crystal at rest and without moments. Every atom is held where it was in our DFT code's calculation of the quadrupole splitting.", "Au: quadrupole splitting +0.17 mm/s, from Vzz = +1.59 along c and η = 0.06.", "The isomer shift isn't repeated, since VASP gives no density at a nucleus.", "Vzz is in 10²¹ V/m², and the splitting is for Q = +547 mb.", "Spin–orbit coupling is left out, which can move the gradients at and beside Au.", "The number of sites follows from the structure, which the repeat holds, so it isn't checked.", "In our repeats of about 150 crystals, VASP's gradients of over 10²¹ V/m² at Os to Hg differed in size from those of our DFT code by a median 19%, and were the larger four times in five."]}], "notes_on_the_results": {"notes": ["The parameters are for atoms at rest. Velocities are for the γ ray of 77.3 keV. The splitting has the sign of eQVzz, for the ground level's tabulated quadrupole moment Q of +547 mb (Stone, IAEA, INDC(NDS)-0833, 2021).", "At Au the isomer shift comes out as +1.85 mm/s.", "By Löwdin's projections in our DFT code, Au's d orbitals hold 9.63 electrons, and dxy + dx²−y² − (dxz + dyz)/2 − dz² is −0.06, with z along the axis of Vzz. These counts move charge from anions to cations, so they compare only between sites with like neighbours, and to about 0.03 electron. A positive imbalance makes Vzz more positive, but uneven p orbitals, which aren't counted, often outweigh it.", "The isomer shift is against a source in Pt, from the density at the nucleus by a straight line that is fitted to the measured shifts of 12 sites. It misses those by nearly a fifth of their range, so the shift isn't given as a value."]}, "run_times": {"this_property": ["Our DFT code, r²SCAN single point with electric field gradients (6 atoms, 4,160 k-points): 81 s on 4 vCPUs (Intel Xeon).", "Our DFT code, r²SCAN single point with electric field gradients on a coarser k-mesh as a check (6 atoms, 1,980 k-points): 75 s on 4 vCPUs (Intel Xeon).", "Our DFT code, r²SCAN single point (6 atoms, 972 k-points): 24 s on 4 vCPUs (AMD EPYC).", "Together these used 12 vCPU-minutes."]}}